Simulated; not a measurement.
{"formula": "CaPd3PtB", "space_group": "P6/mmm", "property": "relaxed structure and formation energy", "method": {"name": "r²SCAN", "program": "our DFT code", "known_error": "On alloys and other crystals with few anions or none in our tests, it missed measured formation enthalpies by 0.05 eV per atom and volumes by 1.5% on average. Its competing phases and elements may have used any of our builds. Put on one zero, their energies agreed within 0.13 meV per atom in nine of ten, but about one magnetic run in fifty ended in another state."}, "notes": ["A learned potential took the relaxation's first steps, and DFT finished it. No distortion of lower symmetry was looked for, except any that an order of spins or orbitals brings, so the crystal may be unstable against one.", "The values with spin–orbit coupling rest on a further run, with no atom moved. All the others leave it out. In our tests on six compounds, our DFT code and VASP differed by 0.01 eV per atom on average in the coupling's effect on the formation energy.", "The hull is built from a list of measured and predicted phases of these elements, in the same method. Most of those were relaxed by a learned potential and then loosely by DFT, which in a few left the potential's cell as it was.", "In our tests the cohesive energies of 22 transition metals missed by 0.4 eV per atom on average, and a compound carries its elements' errors in proportion.", "The states at the Fermi level are averaged over about 0.1 eV.", "A label such as Ca1 counts that element's sites, in the structure's order.", "Our list of phases has no other structure of this formula, so none was compared."], "structure": {"cell": {"a": 5.445, "c": 7.495}, "sites": [["Ca", "1a", 0, 0, 0], ["Ca", "1b", 0, 0, 0.5], ["Pd", "6i", 0.5, 0, 0.3056], ["Pt", "2c", "1/3", "2/3", 0], ["B", "2d", "1/3", "2/3", 0.5]], "relaxed_in": "r²SCAN", "before_relaxation": {"source": "a calculated one from the Open Quantum Materials Database", "space_group": "P6/mmm", "cell": {"a": 5.491, "c": 7.552}, "sites": [["Ca", "1a", 0, 0, 0], ["Ca", "1b", 0, 0, 0.5], ["Pd", "6i", 0.5, 0, 0.3063], ["Pt", "2c", "1/3", "2/3", 0], ["B", "2d", "1/3", "2/3", 0.5]]}}, "values": {"formation_energy_eV_per_atom": -0.566, "energy_above_hull_meV_per_atom": 72, "cohesive_energy_eV_per_atom": 4.94, "band_gap_eV": 0.0, "states_at_fermi_level_per_eV_per_atom": 0.3, "unenhanced_sommerfeld_coefficient_mJ_per_K2_per_mol_of_atoms": 0.71, "density_g_per_cm3": 9.76, "volume_Å3_per_atom": 16.03, "magnetic_order": "none", "formation_energy_with_spin_orbit_eV_per_atom": -0.555, "band_gap_with_spin_orbit_eV": 0.0, "states_at_fermi_level_with_spin_orbit_per_eV_per_atom": 0.31, "dimensions_of_bonding": 3, "is_polar": false, "nearest_neighbours_Å": {"Pd–B": 2.14, "Pd–Pt": 2.78, "Ca–Pd": 3.09, "Ca–Pt": 3.14}, "neighbours": {"Ca1": "6 Pt at 3.14 Å, 12 Pd at 3.56 Å and 2 Ca at 3.75 Å", "Ca2": "12 Pd at 3.09 Å, 6 B at 3.14 Å and 2 Ca at 3.75 Å", "Pd": "2 B at 2.14 Å (94° apart), 5 Pd (4 at 2.72 and 1 at 2.91 Å), 2 Pt at 2.78 Å and 4 Ca (2 at 3.09 and 2 at 3.56 Å)", "Pt": "6 Pd at 2.78 Å, 3 Ca at 3.14 Å and 3 Pt at 3.14 Å", "B": "6 Pd at 2.14 Å and 3 Ca at 3.14 Å"}, "lowest_mixture_of_other_formulas": [{"formula": "Ca2Pd6B", "space_group": "Fm-3m", "share_of_atoms": 0.429, "formation_energy_eV_per_atom": -0.699, "structure_is_from": "Alexandria"}, {"formula": "Pd3B", "space_group": "Pnma", "share_of_atoms": 0.286, "formation_energy_eV_per_atom": -0.266, "structure_is_from": "the Materials Project"}, {"formula": "Ca3Pt7B2", "space_group": "R-3m", "share_of_atoms": 0.286, "formation_energy_eV_per_atom": -0.917, "structure_is_by_analogy": true}], "energy_above_that_mixture_meV_per_atom": 72}, "notes_on_the_results": {"notes": ["The formation energy is relative to fcc Ca, fcc Pd (ferromagnetic in r²SCAN, unlike the real metal; the moments lower that metal by about 10 meV per Pd atom), fcc Pt and α-rhombohedral B.", "No lower state came from starting with parallel or opposed spins."]}, "run_times": {"relaxation_and_ground_state": ["The learned potential PET-MAD, first guess at the structure, which DFT may not use (12 atoms): 12 s on 4 vCPUs (AMD EPYC).", "Our DFT code, r²SCAN single point, 10 runs (12 atoms): from 8 s (245 k-points, light settings) to 24 s (567 k-points) on 4 vCPUs, summing to 2.2 min.", "Our DFT code, r²SCAN single point, 4 runs (24 atoms, spin-polarised, light settings): from 9 s (147 k-points) to 53 s (144 k-points) on 16 vCPUs, summing to 92 s.", "Our DFT code, r²SCAN relaxation (12 atoms, 245 k-points, 4 steps): 7 s on 16 vCPUs (AMD EPYC).", "Our DFT code, r²SCAN single point with band energies (12 atoms, 294 k-points, bands at 109 k-points): 12 s on 16 vCPUs (AMD EPYC).", "Our DFT code, r²SCAN single point with density of states (12 atoms, 108 k-points, 864-point k-mesh for the density of states): 17 s on 4 vCPUs (AMD EPYC).", "Our DFT code, r²SCAN+SOC single point with density of states (12 atoms, 108 k-points, 864-point k-mesh for the density of states): 21 s on 16 vCPUs (AMD EPYC).", "Together these used 46 vCPU-minutes."]}}